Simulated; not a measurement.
{"formula": "Ca2AuGa", "space_group": "Amm2", "property": "relaxed structure and formation energy", "method": {"name": "r²SCAN", "program": "our DFT code", "known_error": "On alloys and other crystals with few anions or none in our tests, it missed measured formation enthalpies by 0.05 eV per atom and volumes by 1.5% on average. Its competing phases and elements may have used any of our builds. Put on one zero, their energies agreed within 0.13 meV per atom in nine of ten, but about one magnetic run in fifty ended in another state."}, "notes": ["A learned potential took the relaxation's first steps, and DFT finished it. No distortion of lower symmetry was looked for, except any that an order of spins or orbitals brings, so the crystal may be unstable against one.", "The values with spin–orbit coupling rest on a further run, with no atom moved. All the others leave it out. In our tests on six compounds, our DFT code and VASP differed by 0.01 eV per atom on average in the coupling's effect on the formation energy.", "The hull is built from a list of measured and predicted phases of these elements, in the same method. Most of those were relaxed by a learned potential and then loosely by DFT, which in a few left the potential's cell as it was.", "In our tests the cohesive energies of 22 transition metals missed by 0.4 eV per atom on average, and a compound carries its elements' errors in proportion.", "The states at the Fermi level are averaged over about 0.1 eV.", "A label such as Ca1 counts that element's sites, in the structure's order.", "The formation energy is relative to fcc Ca, fcc Au and α-Ga.", "Our list of phases has no other structure of this formula, so none was compared."], "values": {"formation_energy_eV_per_atom": -0.648, "energy_above_hull_meV_per_atom": 46, "cohesive_energy_eV_per_atom": 3.26, "band_gap_eV": 0.0, "states_at_fermi_level_per_eV_per_atom": 0.84, "unenhanced_sommerfeld_coefficient_mJ_per_K2_per_mol_of_atoms": 1.97, "density_g_per_cm3": 5.59, "volume_Å3_per_atom": 25.74, "magnetic_order": "none", "formation_energy_with_spin_orbit_eV_per_atom": -0.663, "band_gap_with_spin_orbit_eV": 0.0, "states_at_fermi_level_with_spin_orbit_per_eV_per_atom": 0.74, "dimensions_of_bonding": 3, "is_polar": true, "nearest_neighbours_Å": {"Au–Ga": 2.67, "Ca–Au": 3.1, "Ca–Ga": 3.1}, "neighbours": {"Ca1": "3 Au (2 at 3.10 and 1 at 3.19 Å), 4 Ga at 3.19 Å and 6 Ca (4 at 3.84 and 2 at 3.90 Å)", "Ca2": "3 Ga (2 at 3.10 and 1 at 3.19 Å), 4 Au at 3.19 Å and 6 Ca (4 at 3.84 and 2 at 3.90 Å)", "Au": "2 Ga at 2.67 Å (116° apart) and 7 Ca (2 at 3.10 and 5 at 3.19 Å)", "Ga": "2 Au at 2.67 Å (116° apart) and 7 Ca (2 at 3.10 and 5 at 3.19 Å)"}, "lowest_mixture_of_other_formulas": [{"formula": "Ca5Au4", "space_group": "P2_1/c", "share_of_atoms": 0.562, "formation_energy_eV_per_atom": -0.795, "structure_is_from": "the Materials Project"}, {"formula": "Ca3Ga5", "space_group": "Cmcm", "share_of_atoms": 0.25, "formation_energy_eV_per_atom": -0.588, "structure_is_from": "the Materials Project"}, {"formula": "CaGa", "space_group": "Cmcm", "share_of_atoms": 0.188, "formation_energy_eV_per_atom": -0.534, "structure_is_from": "the Materials Project"}], "energy_above_that_mixture_meV_per_atom": 46}, "structure": {"cell": {"a": 4.513, "b": 4.158, "c": 10.976}, "sites": [["Ca", "2a", 0, 0, 0], ["Ca", "2b", 0.5, 0, 0.2894], ["Au", "2a", 0, 0, 0.7093], ["Ga", "2b", 0.5, 0, 0.5797]], "relaxed_in": "r²SCAN", "before_relaxation": {"source": "a calculated one from the Open Quantum Materials Database", "space_group": "Amm2", "cell": {"a": 4.496, "b": 4.143, "c": 11.205}, "sites": [["Ca", "2a", 0, 0, 0], ["Ca", "2b", 0.5, 0, 0.2911], ["Au", "2a", 0, 0, 0.7141], ["Ga", "2b", 0.5, 0, 0.5773]]}}, "notes_on_the_results": {"notes": ["No lower state came from starting with parallel or opposed spins."]}, "run_times": {"relaxation_and_ground_state": ["The learned potential PET-MAD, first guess at the structure, which DFT may not use (4 atoms): 15 s on 4 vCPUs (AMD EPYC).", "Our DFT code, r²SCAN single point, 8 runs: from 8 s (4 atoms, 320 k-points, light settings) to 34 s (8 atoms, 160 k-points, spin-polarised, light settings) on 4 vCPUs (AMD EPYC), summing to 2.1 min.", "Our DFT code, r²SCAN single point, 2 runs (8 atoms, 192 k-points, spin-polarised, light settings): 12 to 13 s each on 16 vCPUs (AMD EPYC).", "Our DFT code, r²SCAN relaxation (4 atoms, 420 k-points, 6 steps): 18 s on 4 vCPUs (AMD EPYC).", "Our DFT code, r²SCAN relaxation (4 atoms, 2,112 k-points, 5 steps): 35 s on 16 vCPUs (AMD EPYC).", "Our DFT code, r²SCAN single point with band energies (4 atoms, 480 k-points, bands at 351 k-points): 23 s on 4 vCPUs (AMD EPYC).", "Our DFT code, r²SCAN single point with density of states (4 atoms, 1,755 k-points): 12 s on 16 vCPUs (AMD EPYC).", "Our DFT code, r²SCAN+SOC single point with density of states (4 atoms, 1,755 k-points): 33 s on 16 vCPUs (AMD EPYC).", "Together these used 40 vCPU-minutes."]}}